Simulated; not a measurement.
{"title": "Selective deposition: MoOF₄ [tetrafluorooxomolybdenum] on a layer of the inhibitor SiMe₃(NMe₂) [(dimethylamino)trimethylsilane] on amorphous SiO₂ with 4.1 OH per nm²", "layer": {"each_molecule_binds_by": "SiMe₃(NMe₂) + H* → SiC₃H₉* + C₂H₇N", "molecules_in_the_full_cell": 4, "molecules_per_nm2": 2.8, "note": "The layer is taken as given here, whether or not it would form and last at a process's temperature."}, "notation": "A star marks what is bound to the surface, and an inhibitor's group is written as its formula in square brackets.", "series": [{"series": "Selective deposition: MoOF₄ [tetrafluorooxomolybdenum] on a layer of SiMe₃(NMe₂) [(dimethylamino)trimethylsilane] on each surface", "what_changes": "the surface"}, {"series": "Selective deposition: each precursor on a layer of SiMe₃(NMe₂) [(dimethylamino)trimethylsilane] on amorphous SiO₂ with 4.1 OH per nm²", "what_changes": "the precursor"}, {"series": "Selective deposition: MoOF₄ [tetrafluorooxomolybdenum] on a layer of each inhibitor on amorphous SiO₂ with 4.1 OH per nm²", "what_changes": "the inhibitor"}], "method": {"slab": "The slab was cut from a glass that the learned potential PET-MAD-S 1.6 quenched from the melt, and that r²SCAN+rVV10 relaxed to zero stress. Its lower part is held, and the cut bonds there are capped with H or OH. That potential chose which silanols to condense, and annealed the top, and r²SCAN+rVV10 then chose among several forms. Learned potentials proposed the layer's packing. For this record DFT relaxed all but the 34 held atoms of the slab's 149 (Si₃₃C₁₂H₄₄O₆₀), in a periodic cell of 12.05 by 12.04 Å at 91° (1.45 nm²) that is 35 Å high. Those atoms and that height are the full layer's.", "dft": "Plane-wave PAW DFT, with a cutoff of 570 eV (around which the plane waves fade out), the Γ point alone, Gaussian smearing of 0.01 eV and a dipole correction. Each gas is one molecule in a box, at the same cutoff. Structures were converged on r²SCAN+rVV10's own forces, to 0.05 eV/Å, or at worst 0.1, unless a doubt says otherwise, by our optimiser, in which a learned potential only chooses the next point. Each energy is then a single point with a search for lower electronic states, magnetic ones included. The values in HSE06-D3(BJ), optB88-vdW, rev-vdW-DF2 and ωB97M-V are such single points on r²SCAN+rVV10's structures, and not those methods' own minima or saddles. The values on a finer k-mesh are single points on the same structures.", "search": "The structures were proposed by the potential PET-MAD (PET-MAD-S 1.6, learned from r²SCAN without spin), with D3(BJ) added. For binding, the whole precursor was dropped on the layer from up to 32 starts, and the lowest were briefly annealed with the layer. A reaction's own start counts as bound too, unless the potential's way in to it has a hump that would hinder it. A lower start behind such a hump is noted, or listed as a reaction if it binds by over 1.8 eV. Each search's energies count from the lowest, in DFT, of a few forms of the layer alone, among them any lower one that it had itself made. These reactions were searched, unless a note says otherwise: the sort that is fastest on the clean face and up to two others, at the roomiest places that the layer leaves, and the likeliest of a few sorts of attack on the inhibitor. For each, the precursor was lowered into the layer from up to 32 starts, held with its bonds half made, and annealed. The lowest structures were climbed to saddles, or scanned along those bonds. Where the top was low, the precursor was also drawn back out by stages, to look for a higher point on its way in. DFT then converged the best path's top and its products, but didn't follow the path between them. A saddle has a negative curvature in DFT along the reacting bonds, and may have soft unstable motions besides. Where none was reached, the top is a structure that springs held, without the springs' energy, which can lie above or below the true saddle. Where the way in has a top too, the values are for the one whose free energy at 500 K is estimated to be higher, and each rate takes whichever is higher by its own method and temperature. A second learned potential also annealed some of the best structures, and its structure is used where DFT found that clearly lower. A lower pose or path, or another reaction altogether, may exist.", "states": "All of these are r²SCAN+rVV10's, unless a key names another method. An atom's number is its place in the cell, and a bonded neighbour is any atom within about 1.3 times the sum of the covalent radii, which at a saddle can be a mere contact. Energies count from the surface before the step, with any arriving gas far away. A slab's gap and edges are those of the whole thin slab at its k-points, surface states and underside included, so they aren't the material's own. The dipole is the whole cell's, and is positive where its positive end is on top. The room above a site is the mean distance to the inhibitors' nearest heavy atom from points 1.5, 3 and 4.5 Å above it, each counted up to 6 Å. Positions are those of the precursor and the atoms that hold it, with the vacuum along +z.", "rates": "Rates are by transition-state theory, from each named method's energies on r²SCAN+rVV10's structures, with a value for each temperature. The spread is the range of the methods' logarithms. rev-vdW-DF2 and optB88-vdW are close kin, so their agreement shows little. Gases are ideal, with their translation, rigid rotation, symmetry number and spin. Calculated vibrations are r²SCAN+rVV10's harmonic ones, of the whole molecule and of the surface's light atoms that it engages. A small imaginary one counts as real, and any under 50 cm⁻¹ is raised to that. Vibrations from the clean face are r²SCAN+rVV10's harmonic ones for the same sort of state without the inhibitor, so they leave out any entropy that crowding takes. Estimated vibrations come from a rule of ours, which turns a gas's rigid motions into soft vibrations and is fitted to calculated ones, so their prefactors are only typical ones. On 919 calculated states, most of them outside that fit, it misses the free energy's thermal part by 12% on average (about 13-fold in a rate at 280 °C), and by far more with bulky ligands, so it's shifted to match a like calculated state where there is one. Every site is taken to cover 0.2 nm², to match the calculated one, to ignore its neighbours and to trap each molecule that strikes it while it's empty. Desorption follows from that by detailed balance. “At once” marks a constant over kT/h, about 10¹³ s⁻¹, where this theory fails and no spread is given. A reaction's rate is how fast an unreacted site is converted for good, if that were its only reaction. A product can fall back until its by-product leaves, or until a further step uses it up, which is assumed to take a second. Only the time that a site spends unreacted is counted, so a rate can exceed that step's. The rate includes the wait for a molecule, so it can't exceed the collisions, and methods that all reach that limit may still differ on the barrier. Tunnelling, other conformers and a weakly bound molecule's free gliding are left out, so the spread isn't the whole error. These are single steps on an ideal face, and not rates of growth."}, "known_errors": ["This method's transition states missed our check against measurements: r²SCAN+rVV10 put 18 of 19, mostly of small molecules on silicon and metals, lower against the gas than experiments do, and was off by 0.38 eV on average (76% of their mean size, or 3.7 decades in a rate at 250 °C), and rev-vdW-DF2 by 0.30 eV (59%). A second check judged r²SCAN+rVV10's mean errors by pass marks that we fixed beforehand. Its measurements are mostly of small molecules, and its desorptions mostly of weakly bound ones, near 200 K. The 55 free-energy barriers to desorption from metals were 22% off, mostly too high, which passes, but is no better than guessing one value for all (rev-vdW-DF2 was 30% off, mostly too low, and misses). Without Au and Ag r²SCAN+rVV10's error is 32%, which would miss. The 31 on bare oxides and graphite were 18% off, which passes (rev-vdW-DF2 was 29% off, and misses). The 20 prefactors of desorption were 1.5 decades off, mostly too high, which only just passes, but is no better than guessing one value for all. The 16 free-energy barriers to a first reaction on metals were 26% off, mostly too low, which misses (rev-vdW-DF2 was 26% off, mostly too low, and misses). The 14 free-energy barriers to a layer's decomposition on metals were 51% off, mostly too high, which misses, and is no better than guessing one value for all (rev-vdW-DF2 was 50% off, and misses). The worst was four times too high, in a perfect layer that left its fragments no free site, and 3 more layers gave no value. The 10 chances that a precursor reacts at a collision were 4.2 decades off, too high in 8, which misses, and is no better than guessing one value for all (rev-vdW-DF2 was 4.0 decades off, too high in 8, and misses). About half of those references are our estimates from the dose that saturates a face, whereas the calculation is for its best site. The 12 chances that H₂ or CH₄ reacts at a collision with a metal were 1.6 decades off, too high in 12, which passes (rev-vdW-DF2 was 1.0 decades off, too high in 10, and passes). The 43 full layers' densities were 27% off, which misses. On metals the outcome was right for 42 of 43 molecules that react on heating, and 18 of 27 that leave whole, which misses. Another 5 of its slowest cases hadn't ended. No rate was checked for a precursor of Mo, Ru or Hf, on a native oxide, or for any precursor on a layer.", "The layer is one packing in a small periodic cell, on an ideal slab, and a missing molecule repeats in every cell. A real layer has a range of gaps, and boundaries and dirt, and can spread aside to make room. A co-reactant can also change it, as by hydrolysing a silane's remaining ligands. So these numbers don't say whether a real film grows. No barrier in a layer has been checked against a measurement.", "Forty cases on layers were searched again, from another seed and with twice the effort. In r²SCAN+rVV10, 76 bound states moved by 0.06 eV on average (5% of the binding), and three were lower by 0.2 to 0.9 eV. 126 reactions' tops moved by 0.15 eV (13% of their mean distance from the gas's level): 12 were lower by 0.2 to 1.3 eV, and 14 higher by 0.2 to 1.0. So the fastest rate at 250 °C moved over a hundredfold on 17 of 75 faces. Both searches share their potentials and their rules for sites, and can miss the same path.", "Outside the rates, energies are electronic ones, extrapolated to no smearing, with no zero-point, thermal or entropy terms and no spin–orbit coupling. They hold for this slab and coverage, and the slab's size wasn't varied for this case.", "These are calculated steps on ideal slabs, and no forecast of whether or where a film grows, even where the methods agree. A rule that we built on such steps called 22 of 50 published cases of selective deposition rightly (44%), where always saying “no selectivity” gets 25.", "The SiO₂ slab isn't in its lowest form. The values here count from the slab as it was prepared, unless they say otherwise."], "doubts": ["This is one patch of 1.5 nm² of one glass, whose sites differ from each other and from other patches'. It has strained small rings, and hollows about 5 Å deep."], "on_the_full_layer": {"doubts": ["Some of these results are doubtful; see the notes after them."], "the_layer_alone": {"room_above_the_roomiest_site_Å": 3.2, "gap_eV": {"r²SCAN+rVV10": 5.7, "HSE06-D3(BJ)": 6.59}, "band_edges_from_the_vacuum_eV": {"r²SCAN+rVV10": {"highest_filled": -6.93, "lowest_empty": -1.22}, "HSE06-D3(BJ)": {"highest_filled": -7.57, "lowest_empty": -0.97}}, "dipole_e_Å": 0.06}, "binding": {"value": {"quantity": "adsorption energy of the whole precursor, which is negative where it binds", "eV": {"r²SCAN+rVV10": -0.51, "HSE06-D3(BJ)": -0.54, "optB88-vdW": -0.58, "rev-vdW-DF2": -0.4, "ωB97M-V": -0.49, "r²SCAN+rVV10 on a finer k-mesh": -0.51}, "agreement": "The slab's 5 methods with dispersion agree on the sign, and span 0.18 eV, or 35% of r²SCAN+rVV10's value."}, "held_by": "no bond or hydrogen bond, going by distances", "shortest_distances_Å": {"its Mo to an inhibitor's C": 3.11}, "height_of_its_Mo_above_the_undisturbed_layer's_highest_heavy_atom_Å": 0.6, "bader_charge_of_the_bound_molecule_e": -0.06}, "reactions": [{"sort": "exchange of its F with the face's O–H", "equation": "O–H* + MoOF₄ → O–MoOF₃* + HF"}, {"sort": "scission of its Mo–F bond", "equation": "MoOF₄ → MoOF₃* + F*", "outcome": "DFT converged a saddle. On the way in between the inhibitors, the potential found no hump that lay above both its own top of the reaction and a level 1.1 eV under the gas.", "doubts": ["Some of these results are doubtful; see the notes after them."], "values": [{"quantity": "energy of the saddle, from the layer and the gas apart", "eV": {"r²SCAN+rVV10": 0.43, "HSE06-D3(BJ)": 0.61, "optB88-vdW": 0.58, "rev-vdW-DF2": 0.84, "ωB97M-V": 0.44, "r²SCAN+rVV10 on a finer k-mesh": 0.43}, "agreement": "The slab's 5 methods with dispersion agree on the sign, and span 0.41 eV, or 95% of r²SCAN+rVV10's value."}, {"quantity": "barrier, from the bound precursor to the saddle", "eV": {"r²SCAN+rVV10": 0.94, "HSE06-D3(BJ)": 1.15, "optB88-vdW": 1.16, "rev-vdW-DF2": 1.23, "ωB97M-V": 0.93, "r²SCAN+rVV10 on a finer k-mesh": 0.95}, "agreement": "The slab's 5 methods with dispersion span 0.30 eV, or 32% of r²SCAN+rVV10's value."}, {"quantity": "that top less the same reaction's on the clean face, each from its own reactants apart, in its own cell and at its own best site, which needn't be the same one", "eV": {"r²SCAN+rVV10": 0.68, "HSE06-D3(BJ)": 0.77, "optB88-vdW": 0.81, "rev-vdW-DF2": 0.89, "ωB97M-V": 0.67}, "agreement": "The slab's 5 methods with dispersion agree on the sign, and span 0.22 eV, or 32% of r²SCAN+rVV10's value."}, {"quantity": "reaction energy with all the products on the surface, from the layer and the gas apart", "eV": {"r²SCAN+rVV10": -0.66, "HSE06-D3(BJ)": -0.61, "optB88-vdW": -0.64, "rev-vdW-DF2": -0.38, "ωB97M-V": -0.65, "r²SCAN+rVV10 on a finer k-mesh": -0.65}, "agreement": "The slab's 5 methods with dispersion agree on the sign, and span 0.28 eV, or 42% of r²SCAN+rVV10's value."}], "states": [{"state": "the reaction's top", "energy_eV": 0.43, "lengths_Å": {"Mo150–O92": 2.12, "F152–Si72": 2.1, "Mo150–F152": 1.99, "O92–Si72": 1.73}, "height_of_its_Mo_above_the_undisturbed_layer's_highest_heavy_atom_Å": -2.9, "bonded_neighbours_Å": {"Si72": "O94 1.62, O60 1.62, O70 1.66, O92 1.73, F152 2.10", "O92": "H93 0.97, Si72 1.73, Mo150 2.12", "Mo150": "O151 1.66, O92 2.12, F153 1.84, F154 1.84, F155 1.86, F152 1.99", "F152": "Mo150 1.99, Si72 2.10"}, "bader_charges_e": {"Si72": 3.34, "O92": -1.37, "Mo150": 3.01, "F152": -0.71}, "gap_eV": {"r²SCAN+rVV10": 1.64, "HSE06-D3(BJ)": 2.63}, "dipole_e_Å": 0.14}, {"state": "the products on the surface", "energy_eV": -0.66, "lengths_Å": {"Mo150–O92": 1.85, "F152–Si72": 1.6, "Mo150–F152": 4.4, "O92–Si72": 4.45}, "height_of_its_Mo_above_the_undisturbed_layer's_highest_heavy_atom_Å": -1.0, "bonded_neighbours_Å": {"Si72": "F152 1.60, O60 1.60, O94 1.61, O70 1.62", "O92": "H93 0.97, Mo150 1.85", "Mo150": "O151 1.66, O92 1.85, F154 1.86, F155 1.86, F153 1.87", "F152": "Si72 1.60"}, "bader_charges_e": {"Si72": 3.36, "O92": -1.07, "Mo150": 2.94, "F152": -0.88}, "gap_eV": {"r²SCAN+rVV10": 2.06, "HSE06-D3(BJ)": 3.04}, "dipole_e_Å": -0.04}], "notes_on_the_results": {"doubts": ["Its saddle wasn't followed down to the reactants and the products.", "Its product is a neutral MoHO₂F₃ with no bond to the face or the layer, which could desorb. That wasn't calculated, so its rate isn't that of anything's staying, and leaves out any escape before that product falls back."]}}, {"sort": "an attack across the Si–O bond that anchors the inhibitor", "equation": "O–[C₃H₉Si]* + MoOF₄ → O–MoOF₃* + [C₃H₉Si]F"}], "not_searched": ["The clean face's reaction O–H* + MoOF₄ → O–MoF₄(OH)* wasn't searched here."], "rates": {"celsius": [250, 400, 550], "gas_pressure_Pa": 10, "log10_collisions_with_a_site_per_second": [4.2, 4.2, 4.1], "the_whole_molecule": {"vibrations": "estimated", "entropy_of_adsorption_J_per_mol_K_at_400_C_and_1_bar": -153, "desorption": {"log10_rate_constant_per_second": {"r²SCAN+rVV10": [12.4, "at once", "at once"], "rev-vdW-DF2": ["at once", "at once", "at once"], "optB88-vdW": [11.7, 12.7, "at once"], "HSE06-D3(BJ)": [12.1, 13.0, "at once"], "ωB97M-V": [12.5, "at once", "at once"]}}, "log10_share_of_sites_taken_if_it_did_not_react": {"r²SCAN+rVV10": [-8.1, -9.0, -9.5], "rev-vdW-DF2": [-9.2, -9.9, -10.2], "optB88-vdW": [-7.5, -8.5, -9.1], "HSE06-D3(BJ)": [-7.8, -8.8, -9.3], "ωB97M-V": [-8.3, -9.1, -9.6], "spread": [1.7, 1.4, 1.1]}}, "reactions": [{"equation": "O–H* + MoOF₄ → O–MoOF₃* + HF"}, {"equation": "MoOF₄ → MoOF₃* + F*", "note": "By r²SCAN+rVV10 at 250 °C its product mostly falls back, so its rate rests on the assumed further step, and would be higher if that is quicker.", "vibrations": "calculated and estimated", "over_its_transition_state_from_the_bound_molecule": {"log10_prefactor_per_second_at_400_C": 10.4, "log10_rate_constant_per_second": {"r²SCAN+rVV10": [1.3, 3.3, 4.6], "rev-vdW-DF2": [-1.5, 1.2, 2.9], "optB88-vdW": [-0.8, 1.7, 3.3], "HSE06-D3(BJ)": [-0.7, 1.8, 3.3], "ωB97M-V": [1.4, 3.4, 4.7], "spread": [2.9, 2.2, 1.8]}}, "log10_rate_per_site_per_second_if_it_were_the_only_reaction": {"r²SCAN+rVV10": [-7.5, -8.9, -9.8], "rev-vdW-DF2": [-10.8, -10.9, -11.5], "optB88-vdW": [-8.3, -9.0, -9.9], "HSE06-D3(BJ)": [-8.7, -9.3, -10.1], "ωB97M-V": [-7.6, -8.9, -9.8], "spread": [3.3, 2.0, 1.7]}}, {"equation": "O–[C₃H₉Si]* + MoOF₄ → O–MoOF₃* + [C₃H₉Si]F, where the inhibitor's group is in square brackets", "vibrations": "calculated and estimated", "over_its_transition_state_from_the_bound_molecule": {"log10_prefactor_per_second_at_400_C": 11.3, "arrhenius_activation_energy_eV_at_400_C": {"r²SCAN+rVV10": 1.06, "rev-vdW-DF2": 1.22, "optB88-vdW": 1.15, "HSE06-D3(BJ)": 1.24, "ωB97M-V": 1.0}, "log10_rate_constant_per_second": {"r²SCAN+rVV10": [1.1, 3.4, 4.8], "rev-vdW-DF2": [-0.5, 2.1, 3.8], "optB88-vdW": [0.2, 2.7, 4.2], "HSE06-D3(BJ)": [-0.7, 2.0, 3.7], "ωB97M-V": [1.7, 3.8, 5.2], "spread": [2.4, 1.8, 1.5]}}, "log10_reverse_rate_constant_per_second": {"r²SCAN+rVV10": [-1.4, 1.9, 3.9], "rev-vdW-DF2": [-1.5, 1.7, 3.8], "optB88-vdW": [-1.2, 2.0, 4.1], "HSE06-D3(BJ)": [-2.3, 1.1, 3.3], "ωB97M-V": [-0.8, 2.3, 4.3], "spread": [1.5, 1.2, 1.0]}, "desorption_of_its_by_product": {"log10_prefactor_per_second_at_400_C": 19.0, "arrhenius_activation_energy_eV_at_400_C": {"r²SCAN+rVV10": 0.84, "optB88-vdW": 0.96, "HSE06-D3(BJ)": 0.81, "ωB97M-V": 0.88}, "log10_rate_constant_per_second": {"r²SCAN+rVV10": [10.9, 12.7, "at once"], "rev-vdW-DF2": [12.3, "at once", "at once"], "optB88-vdW": [9.7, 11.8, 13.1], "HSE06-D3(BJ)": [11.2, 12.9, "at once"], "ωB97M-V": [10.5, 12.4, "at once"], "spread": [2.6, null, null]}}, "log10_chance_that_a_colliding_molecule_reacts_before_it_leaves": {"r²SCAN+rVV10": [-11.2, -9.8, -8.8], "rev-vdW-DF2": [-13.9, -11.9, -10.5], "optB88-vdW": [-11.5, -10.0, -9.0], "HSE06-D3(BJ)": [-12.8, -11.0, -9.8], "ωB97M-V": [-10.9, -9.5, -8.6], "spread": [3.0, 2.4, 1.9]}, "log10_rate_per_site_per_second_if_it_were_the_only_reaction": {"r²SCAN+rVV10": [-7.0, -5.6, -4.7], "rev-vdW-DF2": [-9.7, -7.7, -6.4], "optB88-vdW": [-7.3, -5.9, -4.9], "HSE06-D3(BJ)": [-8.5, -6.8, -5.7], "ωB97M-V": [-6.7, -5.4, -4.5], "spread": [3.0, 2.3, 1.9]}}]}, "notes_on_the_results": {"doubts": ["D3's coefficients for Mo switch near these structures, by a step of about 0.09 eV for each such atom, so HSE06-D3(BJ)'s values are less sure."]}}, "on_the_layer_with_one_molecule_missing": {"the_layer_alone": {"room_above_the_roomiest_site_Å": 4.3, "gap_eV": {"r²SCAN+rVV10": 5.64, "HSE06-D3(BJ)": 6.53}, "band_edges_from_the_vacuum_eV": {"r²SCAN+rVV10": {"highest_filled": -7.07, "lowest_empty": -1.43}, "HSE06-D3(BJ)": {"highest_filled": -7.71, "lowest_empty": -1.18}}, "dipole_e_Å": -0.1}, "binding": {"value": {"quantity": "adsorption energy of the whole precursor, which is negative where it binds", "eV": {"r²SCAN+rVV10": -0.84, "HSE06-D3(BJ)": -0.79, "optB88-vdW": -0.82, "rev-vdW-DF2": -0.63, "ωB97M-V": -0.82, "r²SCAN+rVV10 on a finer k-mesh": -0.84}, "agreement": "The slab's 5 methods with dispersion agree on the sign, and span 0.21 eV, or 25% of r²SCAN+rVV10's value."}, "held_by": "bonding of its Mo to the face's O", "shortest_distances_Å": {"its Mo to the face's O": 2.41}, "height_of_its_Mo_above_the_undisturbed_layer's_highest_heavy_atom_Å": -0.1, "bader_charge_of_the_bound_molecule_e": -0.08}, "reactions": [{"sort": "exchange of its F with the face's O–H", "equation": "O–H* + MoOF₄ → O–MoOF₃* + HF"}, {"sort": "scission of its Mo–F bond", "equation": "MoOF₄ → MoOF₃* + F*", "outcome": "DFT converged a saddle, which in the learned potential leads from the whole precursor to the products. On the way in between the inhibitors, the potential found no hump that lay above both its own top of the reaction and a level 1.1 eV under the gas.", "doubts": ["Some of these results are doubtful; see the notes after them."], "values": [{"quantity": "energy of the saddle, from the layer and the gas apart", "eV": {"r²SCAN+rVV10": 0.04, "HSE06-D3(BJ)": 0.12, "optB88-vdW": 0.04, "rev-vdW-DF2": 0.24, "ωB97M-V": 0.09, "r²SCAN+rVV10 on a finer k-mesh": 0.04}, "agreement": "The slab's 5 methods with dispersion agree on the sign, and span 0.20 eV, about a value near zero."}, {"quantity": "barrier, from the bound precursor to the saddle", "eV": {"r²SCAN+rVV10": 0.88, "HSE06-D3(BJ)": 0.91, "optB88-vdW": 0.85, "rev-vdW-DF2": 0.87, "ωB97M-V": 0.91, "r²SCAN+rVV10 on a finer k-mesh": 0.88}, "agreement": "The slab's 5 methods with dispersion span 0.06 eV, or 7% of r²SCAN+rVV10's value."}, {"quantity": "that top less the same reaction's on the clean face, each from its own reactants apart, in its own cell and at its own best site, which needn't be the same one", "eV": {"r²SCAN+rVV10": 0.29, "HSE06-D3(BJ)": 0.28, "optB88-vdW": 0.27, "rev-vdW-DF2": 0.3, "ωB97M-V": 0.32}, "agreement": "The slab's 5 methods with dispersion agree on the sign, and span 0.05 eV, or 17% of r²SCAN+rVV10's value."}, {"quantity": "reaction energy with all the products on the surface, from the layer and the gas apart", "eV": {"r²SCAN+rVV10": -0.8, "HSE06-D3(BJ)": -0.74, "optB88-vdW": -0.76, "rev-vdW-DF2": -0.52, "ωB97M-V": -0.77, "r²SCAN+rVV10 on a finer k-mesh": -0.81}, "agreement": "The slab's 5 methods with dispersion agree on the sign, and span 0.28 eV, or 35% of r²SCAN+rVV10's value."}], "notes": ["HSE06-D3(BJ)'s values are less sure, since the program warned of the reaction's top (dispersion reference change)."], "states": [{"state": "the reaction's top", "energy_eV": 0.04, "lengths_Å": {"Mo138–O80": 2.15, "F141–Si75": 1.93, "Mo138–F141": 2.04, "O80–Si75": 1.77}, "height_of_its_Mo_above_the_undisturbed_layer's_highest_heavy_atom_Å": -0.7, "bonded_neighbours_Å": {"Si75": "O73 1.63, O64 1.63, O89 1.68, O80 1.77, F141 1.93", "O80": "Si79 1.65, Si75 1.77, Mo138 2.15", "Mo138": "O139 1.66, O80 2.15, F143 1.83, F140 1.84, F142 1.86, F141 2.04", "F141": "Si75 1.93, Mo138 2.04"}, "bader_charges_e": {"Si75": 3.36, "O80": -1.58, "Mo138": 3.0, "F141": -0.76}, "gap_eV": {"r²SCAN+rVV10": 1.38, "HSE06-D3(BJ)": 2.34}, "dipole_e_Å": -0.12}, {"state": "the products on the surface", "energy_eV": -0.8, "lengths_Å": {"Mo138–O80": 1.85, "F141–Si75": 1.57, "Mo138–F141": 3.2, "O80–Si75": 3.24}, "height_of_its_Mo_above_the_undisturbed_layer's_highest_heavy_atom_Å": -0.7, "bonded_neighbours_Å": {"Si75": "F141 1.57, O73 1.60, O64 1.61, O89 1.63", "O80": "Si79 1.65, Mo138 1.85", "Mo138": "O139 1.65, O80 1.85, F142 1.86, F143 1.86, F140 1.87", "F141": "Si75 1.57"}, "bader_charges_e": {"Si75": 3.37, "O80": -1.33, "Mo138": 2.96, "F141": -0.87}, "gap_eV": {"r²SCAN+rVV10": 2.23, "HSE06-D3(BJ)": 3.19}, "dipole_e_Å": -0.36}], "notes_on_the_results": {"doubts": ["Its saddle is so flat that the precursor's and the reacting atoms' vibrations show no unstable mode, so it may be only a shoulder."]}}, {"sort": "an attack across the Si–O bond that anchors the inhibitor", "equation": "O–[C₃H₉Si]* + MoOF₄ → O–MoOF₃* + [C₃H₉Si]F"}], "not_searched": ["The clean face's reaction O–H* + MoOF₄ → O–MoF₄(OH)* wasn't searched here."], "rates": {"celsius": [250, 400, 550], "gas_pressure_Pa": 10, "log10_collisions_with_a_site_per_second": [4.2, 4.2, 4.1], "the_whole_molecule": {"vibrations": "estimated", "entropy_of_adsorption_J_per_mol_K_at_400_C_and_1_bar": -175, "desorption": {"log10_prefactor_per_second_at_400_C": 17.1, "arrhenius_activation_energy_eV_at_400_C": {"r²SCAN+rVV10": 0.81, "rev-vdW-DF2": 0.6, "optB88-vdW": 0.79, "HSE06-D3(BJ)": 0.76, "ωB97M-V": 0.79}, "log10_rate_constant_per_second": {"r²SCAN+rVV10": [9.3, 11.0, 12.1], "rev-vdW-DF2": [11.3, 12.6, "at once"], "optB88-vdW": [9.5, 11.2, 12.3], "HSE06-D3(BJ)": [9.8, 11.4, 12.4], "ωB97M-V": [9.4, 11.2, 12.2], "spread": [2.0, 1.6, null]}}, "log10_share_of_sites_taken_if_it_did_not_react": {"r²SCAN+rVV10": [-5.1, -6.9, -8.0], "rev-vdW-DF2": [-7.1, -8.4, -9.3], "optB88-vdW": [-5.3, -7.0, -8.1], "HSE06-D3(BJ)": [-5.5, -7.2, -8.3], "ωB97M-V": [-5.2, -7.0, -8.1], "spread": [2.0, 1.5, 1.3]}}, "reactions": [{"equation": "O–H* + MoOF₄ → O–MoOF₃* + HF"}, {"equation": "MoOF₄ → MoOF₃* + F*", "note": "By r²SCAN+rVV10 at 250 °C its product mostly falls back, so its rate rests on the assumed further step, and would be higher if that is quicker.", "vibrations": "estimated", "over_its_transition_state_from_the_bound_molecule": {"log10_prefactor_per_second_at_400_C": 12.4, "log10_rate_constant_per_second": {"r²SCAN+rVV10": [3.6, 5.6, 6.8], "rev-vdW-DF2": [3.7, 5.6, 6.9], "optB88-vdW": [3.9, 5.8, 7.0], "HSE06-D3(BJ)": [3.4, 5.4, 6.7], "ωB97M-V": [3.3, 5.4, 6.6], "spread": [0.6, 0.4, 0.4]}}, "log10_rate_per_site_per_second_if_it_were_the_only_reaction": {"r²SCAN+rVV10": [-6.0, -7.8, -8.9], "rev-vdW-DF2": [-8.7, -9.9, -10.6], "optB88-vdW": [-6.4, -8.1, -9.1], "HSE06-D3(BJ)": [-6.6, -8.2, -9.3], "ωB97M-V": [-6.3, -8.1, -9.1], "spread": [2.7, 2.1, 1.7]}}, {"equation": "O–[C₃H₉Si]* + MoOF₄ → O–MoOF₃* + [C₃H₉Si]F, where the inhibitor's group is in square brackets", "vibrations": "estimated", "over_its_transition_state_from_the_bound_molecule": {"log10_prefactor_per_second_at_400_C": 13.2, "log10_rate_constant_per_second": {"r²SCAN+rVV10": [-2.2, 1.2, 3.4], "rev-vdW-DF2": [-3.4, 0.3, 2.7], "optB88-vdW": [-2.9, 0.7, 3.0], "HSE06-D3(BJ)": [-4.8, -0.8, 1.8], "ωB97M-V": [-2.0, 1.4, 3.5], "spread": [2.8, 2.2, 1.7]}}, "log10_rate_per_site_per_second_if_it_were_the_only_reaction": {"r²SCAN+rVV10": [-7.3, -5.7, -4.6], "rev-vdW-DF2": [-10.4, -8.1, -6.6], "optB88-vdW": [-8.2, -6.4, -5.2], "HSE06-D3(BJ)": [-10.3, -8.0, -6.5], "ωB97M-V": [-7.3, -5.6, -4.6], "spread": [3.1, 2.5, 2.0]}}]}}, "run_times": ["annealing of the layer with the learned potential PET-MAD and D3(BJ), 2 runs (137 to 149 atoms): 374 to 556 s each on 16 vCPUs (AMD EPYC).", "search for the precursor's poses on the layer with the learned potential PET-MAD and D3(BJ), 2 runs (143 to 155 atoms): 523 to 666 s each on 16 vCPUs (AMD EPYC).", "search for the precursor's reaction in the layer with the learned potential PET-MAD and D3(BJ), 6 runs (143 to 155 atoms): 1,755 to 2,877 s each on 16 vCPUs (AMD EPYC).", "r²SCAN+rVV10 relaxation of a molecule in the DFT code, with the learned potential PET-MAD choosing the steps, 4 runs (2 to 14 atoms): 30 to 44 s each on 8 vCPUs (AMD EPYC).", "r²SCAN+rVV10 single point of a molecule in the DFT code, with a search for lower electronic states, 8 runs (2 to 14 atoms): 26 to 149 s each on 8 vCPUs (AMD EPYC, Intel Xeon).", "r²SCAN+rVV10 relaxation, with the learned potential PET-MAD choosing the steps, 29 runs (129 to 155 atoms): 33 to 546 s each on 16 vCPUs (AMD EPYC, Intel Xeon).", "anneals by molecular dynamics, and relaxations with a learned potential, and not DFT, 10 runs (143 to 155 atoms): 52 to 205 s each on one shared H100.", "r²SCAN+rVV10 single point, with a search for lower electronic states, 24 runs (129 to 155 atoms): 60 to 535 s each on 16 vCPUs (AMD EPYC, Intel Xeon).", "r²SCAN+rVV10 search for a saddle in the DFT code, with the learned potential PET-MAD choosing the steps, 8 runs (143 to 155 atoms): 71 to 1,184 s each on 16 vCPUs (AMD EPYC, Intel Xeon).", "rev-vdW-DF2 single point, with a search for lower electronic states, 3 runs (137 to 155 atoms): 48 to 209 s each on 16 vCPUs (AMD EPYC, Intel Xeon).", "optB88-vdW single point, with a search for lower electronic states, 3 runs (137 to 155 atoms): 64 to 190 s each on 16 vCPUs (AMD EPYC, Intel Xeon).", "HSE06-D3(BJ) single point, with a search for lower electronic states (149 atoms): 16 s on one H100.", "ωB97M-V single point, with a search for lower electronic states (149 atoms): 33 s on one H100.", "rev-vdW-DF2 single point of a molecule in the DFT code, with a search for lower electronic states, 4 runs (2 to 14 atoms): 18 to 121 s each on 8 vCPUs (AMD EPYC, Intel Xeon).", "optB88-vdW single point of a molecule in the DFT code, with a search for lower electronic states, 4 runs (2 to 14 atoms): 21 to 91 s each on 8 vCPUs (AMD EPYC, Intel Xeon).", "HSE06-D3(BJ) single point of a molecule in the DFT code, with a search for lower electronic states, 4 runs (2 to 14 atoms): 21 to 104 s each on 8 vCPUs (AMD EPYC, Intel Xeon).", "ωB97M-V single point of a molecule in the DFT code, with a search for lower electronic states, 4 runs (2 to 14 atoms): 58 to 263 s each on 8 vCPUs (AMD EPYC, Intel Xeon).", "rev-vdW-DF2 single points on 9 structures in the DFT code, with a search for lower electronic states, 2 runs (143 to 155 atoms): 391 to 1,656 s each on 16 vCPUs (AMD EPYC, Intel Xeon).", "optB88-vdW single points on 9 structures in the DFT code, with a search for lower electronic states, 2 runs (143 to 155 atoms): 884 to 918 s each on 16 vCPUs (Intel Xeon).", "HSE06-D3(BJ) single points on 9 structures in the DFT code, with a search for lower electronic states (155 atoms): 149 s on one H100.", "ωB97M-V single points on 9 structures in the DFT code, with a search for lower electronic states (155 atoms): 366 s on one H100.", "r²SCAN+rVV10 single points on 9 structures in the DFT code, with a search for lower electronic states, 2 runs (143 to 155 atoms): 1,652 to 2,082 s each on 16 vCPUs (AMD EPYC).", "r²SCAN+rVV10 force constants by finite differences in the DFT code, 10 runs (137 to 155 atoms): 153 to 2,615 s each on 16 vCPUs (AMD EPYC, Intel Xeon).", "r²SCAN+rVV10 force constants by finite differences in the DFT code (6 atoms): 301 s on 8 vCPUs (Intel Xeon).", "HSE06-D3(BJ) single point, with a search for lower electronic states (137 atoms): 18 s on one H200.", "ωB97M-V single point, with a search for lower electronic states, 2 runs (137 to 155 atoms): 992 to 1,233 s each on 16 vCPUs (Intel Xeon).", "HSE06-D3(BJ) single points on 9 structures in the DFT code, with a search for lower electronic states (143 atoms): 2,208 s on 16 vCPUs (AMD EPYC).", "a run of the DFT code that needed more memory (143 atoms): 8,959 s on 16 vCPUs (Intel Xeon).", "ωB97M-V single points on 9 structures in the DFT code, with a search for lower electronic states (143 atoms): 2,797 s on 32 vCPUs (AMD EPYC).", "HSE06-D3(BJ) single point, with a search for lower electronic states (155 atoms): 225 s on 16 vCPUs (AMD EPYC)."]}